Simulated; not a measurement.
{"formula": "Bi2O3", "space_group": "P2_1/c", "property": "the band gap in LAK, TASK, mTASK or HLE17, semilocal stand-ins for a hybrid", "method": {"name": "a meta-GGA made for gaps, starting from the crystal as relaxed in r²SCAN", "program": "VASP 6.6.1", "settings": {"functional": "TASK"}, "run_in": "TASK", "in_general": "Each meta-GGA is self-consistent on the ground state's structure and magnetic order, without spin–orbit coupling. Against measured gaps, our mean signed errors for s–p semiconductors and for insulators over 4.5 eV were: TASK +0.1 and −0.5 eV, mTASK +0.4 and +0.5, LAK −0.2 and −2.4, HLE17 −0.3 and −1.7, and r²SCAN −0.6 and −2.5. All were low for oxides with empty d shells, and TASK averaged −0.7 in oxides and fluorides. VASP gives the levels, and our own scripts find the band edges. Any check in GPAW calls Libxc through a wrapper of our own for LAK and HLE17, and makes some of its PAW files afresh.", "caveats": ["With Tl, Pb or Bi, TASK's gaps lay 0.9 eV over the measured ones on average in our 15 tests, partly for want of spin–orbit coupling."]}, "notes": ["With Tl, Pb or Bi, TASK's gaps lay 0.9 eV over the measured ones on average in our 15 tests, partly for want of spin–orbit coupling."], "structure": {"cell": {"a": 5.87, "b": 8.222, "c": 7.514, "beta": 112.94}, "sites": [["Bi", "4e", 0.0239, 0.1821, 0.3623], ["Bi", "4e", 0.4589, 0.5419, 0.723], ["O", "4e", 0.232, 0.5288, 0.9911], ["O", "4e", 0.2652, 0.5478, 0.3731], ["O", "4e", 0.277, 0.1963, 0.2084]], "relaxed_in": "r²SCAN", "starting_structure": "a measured one from the Crystallography Open Database"}, "values": {"band_gap_in_TASK_in_eV": 3.52, "excess_of_the_least_direct_gap_over_the_band_gap_in_TASK_in_eV": 0.27}, "notes_on_the_results": {"notes": ["Band gap in TASK, by VASP, on the structure that r²SCAN gave: 3.52 eV, indirect, from a point near k = (0.14, 0, −0.52) to Γ. The least direct gap is 3.79 eV, at a point near k = (0.26, 0, 0.28). Here k is in the reciprocal axes of the conventional cell.", "Band gap in r²SCAN itself, by our DFT code in the ground state: 2.76 eV, indirect, from a point near k = (0.14, 0, −0.52) to Γ."]}, "run_times": {"this_calculation": ["VASP, TASK ground state and band-edge search (20 atoms, 36 k-points): 15 min on 16 vCPUs (AMD EPYC)."]}}